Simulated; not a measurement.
{"formula": "MgO", "space_group": "Fm-3m", "property": "the optical frequencies, with the atoms that move in each", "method": {"name": "lattice dynamics at Γ, starting from the crystal as relaxed in BEEF-vdW", "program": "VASP 6.6.1", "run_in": "BEEF-vdW", "as_run": ["VASP calculated the vibrations at Γ from displacements in BEEF-vdW, for the relaxed crystal."], "in_general": "The harmonic frequencies at the zone centre of the primitive cell are calculated in the ground state's own method and magnetic order, for a metal or an insulator. They leave out the longitudinal shift, anharmonicity and the rest of the zone, so they can't show that a crystal is stable. Against 15 or more crystals' measurements, r²SCAN's and HSE06's highest frequency was typically 2 or 3% off, more if soft. Our DFT code gives the force constants, or VASP the forces on displaced atoms, from which our own scripts take them. The scripts impose the crystal's symmetry and the acoustic sum rule, and find the modes."}, "notes": ["VASP calculated the vibrations at Γ from displacements in BEEF-vdW, for the relaxed crystal."], "values": {"lowest_optical_vibration_at_Γ_in_cm⁻¹": 363, "highest_vibration_at_Γ_without_the_longitudinal_shift_in_cm⁻¹": 363}, "structure": {"cell": {"a": 4.275}, "sites": [["Mg", "4a", 0, 0, 0], ["O", "4b", 0.5, 0.5, 0.5]], "relaxed_in": "BEEF-vdW", "starting_structure": "a measured one from the Crystallography Open Database"}, "notes_on_the_results": {"notes": ["Optical vibrations at Γ in cm⁻¹: 363 (×3). Its kinetic energy is 60% O and 40% Mg. In a polar crystal these are the transverse frequencies.", "Each element's frequency in cm⁻¹, if one of its atoms moved in every primitive cell, all in step, with the other atoms held, as a root mean square over sites and directions: Mg 229 and O 282. That leaves out the forces between an atom and its own copies, the nearest 3.0 Å away, so an atom that moved alone could be far faster. The root mean square of all the frequencies at Γ, with the three acoustic ones as zero, is 257 cm⁻¹."]}, "run_times": {"this_calculation": ["VASP, BEEF-vdW forces in one displaced cell for Γ phonons, 4 runs (2 atoms, 432 k-points): 12 to 15 s each on 16 vCPUs, summing to 56 s."]}}